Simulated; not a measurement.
{"formula": "C30H30Dy2N2O16", "space_group": "P-1", "property": "orbital make-up of the electronic states", "method": {"name": "r²SCAN+rVV10, with Löwdin's projections of the states", "program": "our DFT code", "known_error": "In our tests on 61 crystals, our DFT code and VASP agreed within 0.05 eV on a centre and 1 point on a share nine times in ten, but another choice of orbitals often changes a share by 10 to 60% of itself, and typically moves a centre by 0.1 eV, or by 0.3 for an early metal's d and 0.7 for a metal's p."}, "notes": ["Our DFT code projects the states on free atoms' orbitals, made orthogonal by Löwdin's method, and our own script averages over energy, so counts and shares are approximate.", "A shell's centre is the mean energy of the middle 80% of its filled states, over all its element's atoms, and its marks are the means around their 10% and 90% points. Its count includes its share of the bonds, so a formally empty shell has one too.", "What a shell has below the lowest energy that is counted, as in the 2s bands of N, O and F, is left out, so its count can be short.", "Energies are from the valence-band top, and states are counted down to −12 eV. A shell may have gaps between its marks, so its centre is a mean and needn't be a level. Weight in a distant band can pull a mark far out, and the centre too.", "The shares of the highest filled and the lowest empty state are means over any states that are degenerate with them. Those within 0.3 eV can differ, since a flatter band nearby can outweigh that state.", "The rest of the states lies in shells that aren't named, such as most elements' outer s, or in no orbital, as between the atoms. Most metals' empty p shells aren't projected on, so their neighbours' counts and shares take in part of that weight.", "The d shell of Dy is wide enough to take in part of the neighbours' states, so its weight in the filled states can be too high.", "The remaining notes are on the crystal's structure and ground state.", "Dy is calculated as trivalent, with its 4f electrons held in the core, so their moment and levels are left out. Its PAW file is pslibrary's, regenerated with an added f projector that was set by agreement with VASP.", "The gap in r²SCAN+rVV10 is usually too narrow, but the 4f levels that are left out, above all Pr's and Tb's, can really lie inside a wide gap, and make the real one narrower still."], "caution": "The crystal's structure or ground state is in some doubt; see the notes after the results.", "values": {"filled_shells": {"N 2p": {"electrons_per_atom": 2.9, "centre_eV": -3.9, "lower_mark_eV": -7.1, "upper_mark_eV": -0.1}, "H 1s": {"electrons_per_atom": 0.6, "centre_eV": -5.08, "lower_mark_eV": -8.6, "upper_mark_eV": -2.1}, "Dy 5d": {"electrons_per_atom": 1.1, "centre_eV": -3.51, "lower_mark_eV": -6.8, "upper_mark_eV": -0.8}, "C 2p": {"electrons_per_atom": 2.6, "centre_eV": -4.5, "lower_mark_eV": -8.9, "upper_mark_eV": -0.7}, "O 2p": {"electrons_per_atom": 4.7, "centre_eV": -2.85, "lower_mark_eV": -6.7, "upper_mark_eV": -0.5}}, "shares_within_0.3_eV_of_the_valence_band_top_percent": {"N 2p": 37, "O 2p": 30, "C 2p": 20, "H 1s": 12, "the rest": 1}, "shares_within_0.3_eV_of_the_conduction_band_bottom_percent": {"C 2p": 74, "O 2p": 20, "Dy 5d": 1, "the rest": 3}, "shares_of_the_highest_filled_state_percent": {"N 2p": 39, "O 2p": 28, "C 2p": 19, "H 1s": 13, "the rest": 1}, "shares_of_the_lowest_empty_state_percent": {"C 2p": 74, "O 2p": 21, "Dy 5d": 1, "the rest": 4}}, "structure": {"cell": {"a": 8.576, "b": 10.177, "c": 10.609, "alpha": 62.79, "beta": 70.95, "gamma": 81.84}, "sites": [["N", "2i", 0.1363, 0.2319, 0.2822], ["H", "2i", -0.0108, 0.8718, 0.4887], ["H", "2i", 0.0619, 0.6953, 0.5884], ["H", "2i", 0.0469, 0.3204, 0.8956], ["H", "2i", 0.0703, 0.1435, 0.1633], ["H", "2i", 0.104, 0.8497, 0.6101], ["H", "2i", 0.0784, 0.4093, 0.6112], ["H", "2i", 0.1376, 0.1514, 0.7324], ["H", "2i", 0.1943, 0.0261, 0.2768], ["H", "2i", 0.2391, 0.6355, 0.9697], ["H", "2i", 0.2315, 0.4137, 0.6631], ["H", "2i", 0.2916, 0.9533, 0.891], ["H", "2i", 0.2837, 0.1818, 0.1093], ["H", "2i", 0.3512, 0.3521, 0.1563], ["H", "2i", 0.4649, 0.7436, 0.6999], ["H", "2i", 0.5222, 0.9503, 0.7443], ["Dy", "2i", 0.3684, 0.564, 0.3437], ["C", "2i", 0.0139, 0.7981, 0.5938], ["C", "2i", 0.024, 0.3997, 0.9407], ["C", "2i", 0.078, 0.0848, 0.8494], ["C", "2i", 0.0866, 0.8891, 0.0874], ["C", "2i", 0.1339, 0.5777, 0.9824], ["C", "2i", 0.1578, 0.4764, 0.9233], ["C", "2i", 0.1638, 0.9748, 0.937], ["C", "2i", 0.1797, 0.7668, 0.1774], ["C", "2i", 0.173, 0.1404, 0.2038], ["C", "2i", 0.2419, 0.3326, 0.2525], ["C", "2i", 0.3267, 0.4474, 0.8441], ["C", "2i", 0.4386, 0.7635, 0.444], ["C", "2i", 0.4821, 0.8558, 0.6127], ["C", "2i", 0.4711, 0.8846, 0.4742], ["C", "2i", 0.512, 0.9707, 0.6378], ["O", "2i", 0.1091, 0.6866, 0.314], ["O", "2i", 0.1829, 0.4604, 0.5804], ["O", "2i", 0.2195, 0.4019, 0.3281], ["O", "2i", 0.3272, 0.7437, 0.1167], ["O", "2i", 0.3465, 0.3633, 0.7805], ["O", "2i", 0.3721, 0.7956, 0.3443], ["O", "2i", 0.449, 0.5072, 0.8388], ["O", "2i", 0.4767, 0.6306, 0.5182]], "relaxed_in": "r²SCAN+rVV10", "starting_structure": "a measured one from the Crystallography Open Database"}, "ground_state": {"method": "r²SCAN+rVV10", "program": "our DFT code", "energy_above_hull_meV_per_atom": 147, "magnetic_order_without_4f_moments": "none"}, "notes_on_the_results": {"notes": ["The remaining notes are on the crystal's structure and ground state.", "Its volume ends 5% smaller than in the measured structure from which it began."]}, "run_times": {"this_property": ["Our DFT code, r²SCAN+rVV10 single point with density of states (80 atoms, 3×3×3 k-mesh, 252-point k-mesh for the density of states): 4.5 min on 16 vCPUs (AMD EPYC)."]}}